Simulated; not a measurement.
{"formula": "MnNiIr2", "space_group": "P4/mmm", "property": "electric field gradients and quadrupole couplings", "method": {"name": "r²SCAN", "program": "our DFT code", "known_error": "These runs use our DFT code's usual PAW data, as the ground state did."}, "notes": ["The gradients are for atoms at rest. Vzz is the tensor's principal value of largest size. A coupling is the size of eQVzz/h, for the isotope's tabulated quadrupole moment Q (Stone, IAEA, INDC(NDS)-0833, 2021).", "Spin–orbit coupling is left out, which can move the gradients at and beside Ir. In our tests it moved some heavy elements' by next to nothing, and Bi's in Bi₂Se₃ by over half.", "The gradients are those of the magnetic state, whose order, uneven filling of the orbitals or slight distortion can give a site a gradient or an asymmetry that the structure's symmetry forbids. Where it makes a site's atoms differ, the largest is given. An NQR line leaves out the hyperfine field of that order, which would split it.", "The remaining notes are on the crystal's structure and ground state.", "r²SCAN can give a metal moments that are too large, or that the real one lacks, and can choose the wrong order."], "caution": "Some of these results are doubtful; see the notes after them.", "values": {"sites": {"Mn": {"Vzz_1e21_V_per_m2": -0.97, "asymmetry": 0.0, "isotope": "55Mn", "quadrupole_coupling_size_MHz": 7.74, "highest_NQR_line_MHz": 2.32}, "Ni": {"Vzz_1e21_V_per_m2": 1.35, "asymmetry": 0.0, "isotope": "61Ni", "quadrupole_coupling_size_MHz": 5.3, "highest_NQR_line_MHz": 2.65}, "Ir": {"Vzz_1e21_V_per_m2": 8.8, "asymmetry": 0.07, "Vzz_axis": "along c", "isotope": "191Ir", "quadrupole_coupling_size_MHz": 174, "highest_NQR_line_MHz": 86.9}}}, "structure": {"cell": {"a": 3.799, "c": 3.589}, "sites": [["Mn", "1a", 0, 0, 0], ["Ni", "1c", 0.5, 0.5, 0], ["Ir", "2e", 0, 0.5, 0.5]], "relaxed_in": "r²SCAN", "starting_structure": "a calculated one from the Alexandria database"}, "ground_state": {"method": "r²SCAN", "program": "our DFT code", "energy_above_hull_meV_per_atom": 40, "magnetic_order": "ferromagnetic"}, "notes_on_the_results": {"notes": ["By Löwdin's projections in our DFT code, Ir's d orbitals hold 8.01 electrons, and dxy + dx²−y² − (dxz + dyz)/2 − dz² is −0.11, with z along the axis of Vzz. These counts move charge from anions to cations, so they compare only between sites with like neighbours, and to about 0.03 electron. A positive imbalance makes Vzz more positive, but uneven p orbitals, which aren't counted, often outweigh it.", "The gradient at Ir is less sure than the known error says.", "The gradient at Ni is less sure than the known error says. In our repeats of gradients over 0.3 × 10²¹ V/m² that passed our other checks, our DFT code's and VASP's sizes differed by over a quarter at 17 of 48 sites of Ni, against 4% of the sites of most other elements.", "At Mn and Ni, a coarser mesh of k-points may change the gradient by up to a quarter, or by 0.04 × 10²¹ V/m² where it is small."]}, "run_times": {"this_property": ["Our DFT code, r²SCAN single point with electric field gradients (4 atoms, 18,900 k-points, spin-polarised): 67 s on 16 vCPUs (Intel Xeon).", "Our DFT code, r²SCAN single point with electric field gradients on a coarser k-mesh as a check (4 atoms, 7,200 k-points, spin-polarised): 80 s on 4 vCPUs (Intel Xeon).", "Our DFT code, r²SCAN single point (4 atoms, 5,120 k-points, spin-polarised): 2.1 min on 4 vCPUs (AMD EPYC).", "Together these used 32 vCPU-minutes."]}}